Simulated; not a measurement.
{"formula": "CeMgNi4", "space_group": "F-43m", "property": "phonon spectrum", "method": {"name": "harmonic phonons by finite displacements in r²SCAN", "program": "The DFT code for the forces and phonopy 4.13 for the interpolation, with our own scripts for the force constants and sums", "known_error": "In our tests on crystals that r²SCAN makes metals without moments, the entropy at 298 K was typically 2% from the measured one and at worst 13% too low (13 crystals), the highest optical frequency at Γ, without any longitudinal shift, typically 4% and at worst 14% (14), and the zone's boundary wasn't tested."}, "notes": ["The force constants are from frozen waves at 6 distinct wavevectors, on a superlattice that is at least 13 Å across.", "The electrons are smeared by 0.15 eV, which weakens any anomaly that comes from the Fermi surface.", "The sums over the modes are given whether or not the crystal survives to each temperature, and leave out anharmonicity, thermal expansion and the electrons' part.", "The k-points can move a metal's low modes far: in our tests a denser mesh raised one by half in one metal, and made a large imaginary one real in another.", "An instability that the Fermi surface causes between the calculated wavevectors could be missed, as could a weak one to a uniform strain.", "The Debye temperature is that of a Debye spectrum with the same mean frequency, and can lie far from the usual one, which rests on the sound waves.", "The dispersion's lines are in the reciprocal axes of the conventional cell, and run from Γ up to the wave that doubles the primitive cell. A point with * is interpolated, which is least sure for the lowest branches, and can make a real mode imaginary.", "The remaining notes are on the crystal's structure and ground state.", "r²SCAN leaves the 4f electron of trivalent Ce at the Fermi level, which can make an insulator a metal. A partly filled 4f shell has several states in r²SCAN, and a calculation can end in one that is up to 0.1 eV per atom above the lowest."], "caution": "Some of these results are doubtful; see the notes after them.", "structure": {"cell": {"a": 6.962}, "sites": [["Ce", "4a", 0, 0, 0], ["Mg", "4c", 0.25, 0.25, 0.25], ["Ni", "16e", 0.6236, 0.6236, 0.6236]], "relaxed_in": "r²SCAN", "starting_structure": "a calculated one from the Materials Project"}, "values": {"has_imaginary_modes": false, "highest_frequency_cm-1": 308, "optical_frequencies_at_gamma_cm-1": [117, 117, 117, 123, 123, 123, 191, 191, 235, 235, 235, 253, 253, 253, 308], "frequencies_at_zone_boundary_cm-1": {"L": [78, 78, 86, 86, 115, 116, 158, 158, 171, 174, 174, 227, 227, 241, 254, 254, 255, 292], "X": [84, 84, 96, 96, 127, 148, 154, 154, 161, 176, 187, 217, 217, 242, 256, 256, 266, 277]}, "dispersion_cm-1": {"(ζ, 0, 0)": {"ζ = 0": [0, 0, 0, 117, 117, 117, 123, 123, 123, 191, 191, 235, 235, 235, 253, 253, 253, 308], "ζ = 1/4*": [35, 35, 58, 116, 116, 123, 125, 125, 129, 188, 191, 232, 232, 237, 252, 255, 255, 305], "ζ = 1/2": [63, 63, 106, 108, 108, 133, 136, 136, 140, 180, 192, 227, 227, 242, 251, 256, 256, 298], "ζ = 3/4*": [79, 79, 99, 99, 126, 142, 148, 148, 160, 169, 191, 220, 220, 243, 257, 257, 258, 287], "ζ = 1": [84, 84, 96, 96, 127, 148, 154, 154, 161, 176, 187, 217, 217, 242, 256, 256, 266, 277]}, "(ζ, ζ, 0)": {"ζ = 0": [0, 0, 0, 117, 117, 117, 123, 123, 123, 191, 191, 235, 235, 235, 253, 253, 253, 308], "ζ = 1/4*": [37, 50, 83, 115, 118, 120, 123, 126, 141, 187, 190, 230, 233, 237, 252, 253, 257, 303], "ζ = 1/2": [68, 82, 102, 113, 125, 126, 135, 137, 167, 177, 184, 225, 228, 244, 246, 253, 264, 290], "ζ = 3/4*": [84, 87, 94, 115, 127, 137, 143, 148, 168, 172, 188, 220, 220, 241, 255, 258, 264, 278], "ζ = 1": [84, 84, 96, 96, 127, 148, 154, 154, 161, 176, 187, 217, 217, 242, 256, 256, 266, 277]}, "(ζ, ζ, ζ)": {"ζ = 0": [0, 0, 0, 117, 117, 117, 123, 123, 123, 191, 191, 235, 235, 235, 253, 253, 253, 308], "ζ = 1/8*": [26, 26, 56, 117, 117, 118, 125, 125, 128, 190, 190, 234, 234, 235, 254, 254, 254, 306], "ζ = 1/4*": [48, 48, 99, 109, 109, 117, 137, 137, 140, 186, 186, 231, 231, 236, 254, 254, 255, 301], "ζ = 3/8*": [66, 66, 97, 97, 115, 116, 151, 151, 159, 180, 180, 228, 228, 240, 254, 254, 255, 295], "ζ = 1/2": [78, 78, 86, 86, 115, 116, 158, 158, 171, 174, 174, 227, 227, 241, 254, 254, 255, 292]}}, "density_of_states": {"bin_width_cm-1": 20, "percent_of_modes": [0, 0, 1, 4, 9, 12, 11, 8, 9, 6, 1, 11, 18, 5, 4, 1]}, "mean_frequency_cm-1": 175, "mean_frequency_by_element_cm-1": {"Ce": 114, "Mg": 235, "Ni": 176}, "debye_temperature_of_the_mean_frequency_K": 337, "widest_gap_cm-1": 25, "branch_groups": [{"branches": 11, "range_cm-1": [0, 192], "kinetic_energy_percent": {"Ni": 72, "Ce": 25}}, {"branches": 6, "range_cm-1": [217, 266], "kinetic_energy_percent": {"Ni": 51, "Mg": 44}}, {"branches": 1, "range_cm-1": [274, 308], "kinetic_energy_percent": {"Ni": 99}}], "zero_point_energy_meV_per_atom": 32.6, "vibrational_free_energy_meV_per_atom": {"50 K": 32, "100 K": 29, "200 K": 11, "298 K": -17, "600 K": -146, "1000 K": -377}, "vibrational_entropy_J_per_K_mol_atoms": {"50 K": 2.7, "100 K": 10.0, "200 K": 23.1, "298 K": 32.1, "600 K": 48.9, "1000 K": 61.5}, "isochoric_heat_capacity_J_per_K_mol_atoms": {"50 K": 6.3, "100 K": 15.1, "200 K": 21.6, "298 K": 23.3, "600 K": 24.5, "1000 K": 24.8}, "isochoric_specific_heat_at_298_K_J_per_g_K": 0.351, "mean_on_site_force_constant_N_per_m": {"Ce": 131, "Mg": 83, "Ni": 119}, "rms_displacement_along_one_axis_at_298_K_Å": {"Ce": 0.08, "Mg": 0.097, "Ni": 0.082}, "rms_displacement_along_one_axis_at_0_K_Å": {"Ce": 0.035, "Mg": 0.058, "Ni": 0.043}}, "ground_state": {"method": "r²SCAN", "program": "dft", "energy_above_hull_meV_per_atom": 0, "magnetic_order": "none"}, "notes_on_the_results": {"notes": ["The zone's boundary is listed only where a wave doubles the cell. The softest mode there has 54% of its kinetic energy on Ni and 43% on Ce, and moves the atoms mostly across the wavevector.", "It's calculated as a metal, without LO–TO splitting, so if the real crystal has a gap, the top of each band of modes may be too low."]}, "run_times": {"this_property": ["r²SCAN single point (6 atoms, 1,024 k-points): 18 s on 4 vCPUs (Intel Xeon).", "r²SCAN single point, 24 runs: from 27 s (6 atoms, 1,024 k-points) to 3.6 min (24 atoms, 256 k-points) on 16 vCPUs, summing to 45 min.", "phonopy, phonon spectrum and thermal properties from given force constants (6 atoms): 1 s on 4 vCPUs (Intel Xeon).", "phonopy, phonon density of states from given force constants (6 atoms): 2 s on 4 vCPUs (Intel Xeon).", "phonopy, phonon dispersion from given force constants (6 atoms): 2 s on 4 vCPUs (Intel Xeon).", "Together these used 12 vCPU-hours."]}}